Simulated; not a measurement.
{"formula": "LaYNi2P2", "space_group": "P-3m1", "property": "surface energy and work function", "of": {"face": "(0 1 -1 2)", "termination": "Ni, with P at 0.13 Å beneath it as cut"}, "method": {"name": "r²SCAN on a slab", "program": "dft", "known_error": "In our r²SCAN tests, work functions were 0.2 eV too low on average and up to 0.7 (37 faces of 16 crystals), and five elements' mean surface energies within 21% of measurement; compounds' are untested."}, "notes": ["The slab has no spin, so any moment that Ni would take up at the face is left out.", "The surface stress is rough: in our test on one face of a metal, it went from 0.8 to 1.9 N/m with the mesh and the thickness.", "The cut breaks 9.7 La–P (3.12 Å), 9.7 Y–Ni (2.99 Å), 4.8 La–La (3.93 Å), 4.8 La–Ni (3.07 Å), 4.8 Ni–P (2.27 Å) and 4.8 Y–P (2.95 Å) bonds per nm², for the two new faces together.", "The slab is bare and stoichiometric. A learned potential (PET-OMat) chose its cut and starting positions, from which r²SCAN relaxed it. A reconstruction may have been missed, and no other thickness was tried."], "caution": "Some of these results are doubtful; see the notes after them.", "structure": {"cell": {"a": 3.933, "c": 8.027}, "sites": [["La", "1a", 0, 0, 0], ["Y", "1b", 0, 0, 0.5], ["Ni", "2d", "1/3", "2/3", 0.2581], ["P", "2d", "1/3", "2/3", 0.7337]], "relaxed_in": "r²SCAN", "starting_structure": "a calculated one from the Alexandria database", "slab": {"atoms": 30, "thickness_A": 13.0, "surface_cell": {"a": 3.93, "b": 10.53, "gamma": 90.0}}}, "values": {"surface_energy_J_per_m2": 1.23, "work_function_eV": 3.25, "tensile_surface_stress_averaged_over_directions_N_per_m": 0.9, "outer_atoms_move_out_from_slab_middle_A": {"Ni": -0.33}}, "ground_state": {"method": "r²SCAN", "program": "dft", "energy_above_hull_meV_per_atom": 3, "magnetic_order": "none"}, "notes_on_the_results": {"notes": ["Those differ slightly, which adds to the error of any difference between the runs, and can by itself fail a check."]}, "run_times": {"this_property": ["The learned potential PET-OMat, first guess at the structure, which DFT may not use (6 atoms): 7 s on 4 vCPUs (Intel Xeon).", "The learned potential PET-OMat, screening and relaxations of candidate slabs, 3 runs (at most 112 atoms): from 20 s (1 face) to 3.4 min (13 faces) on 16 vCPUs (AMD EPYC), summing to 4.7 min.", "r²SCAN relaxation in a fixed cell, 3 runs (cell with vacuum): from 24 s (30 atoms, 40 k-points, 5 steps) to 48 s (24 atoms, 60 k-points, 5 steps) on 16 vCPUs, summing to 1.9 min.", "r²SCAN single point, 3 runs: from 27 s (12 atoms, 1,008 k-points) to 68 s (30 atoms, 98 k-points, cell with vacuum) on 16 vCPUs (Intel Xeon), summing to 2.5 min.", "r²SCAN single point, 2 runs (6 atoms): 83 s (1,960 k-points) and 2.3 min (2,100 k-points) on 4 vCPUs (Intel Xeon).", "r²SCAN single point (24 atoms, 112 k-points, cell with vacuum): 1.9 min on 16 vCPUs (Intel Xeon).", "Together these used 3.2 vCPU-hours.", "These runs were for 3 cuts of its faces together."]}}